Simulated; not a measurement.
{"formula": "SiP2O7", "space_group": "P2_1/c", "property": "effective masses", "method": {"name": "r²SCAN without spin–orbit coupling or phonons, as the bare bands' conductivity masses, averaged over each edge's carriers at 300 K", "program": "The DFT code and BoltzTraP2 26.3.1", "known_error": "In our tests against HSE06 with spin–orbit coupling, r²SCAN's mean masses were 8% off for the electrons of 12 semiconductors and 13% off for the holes of nine, which were mostly too light."}, "notes": ["A carrier's mass is the harmonic mean over directions.", "The distance to the next band is the least at one k-point, among the states within 0.1 eV of the edge.", "The remaining notes are on the crystal's structure and ground state.", "The gap in r²SCAN is typically 20 to 30% too narrow, by our tests."], "caution": "The crystal's structure or ground state is in some doubt; see the notes after the results.", "structure": {"cell": {"a": 4.307, "b": 7.156, "c": 6.294, "beta": 103.78}, "sites": [["Si", "2a", 0, 0, 0], ["P", "4e", 0.3871, 0.1117, 0.6833], ["O", "2d", 0.5, 0, 0.5], ["O", "4e", 0.1495, 0.5107, 0.2626], ["O", "4e", 0.2359, 0.207, 0.0913], ["O", "4e", 0.3102, 0.6433, 0.639]], "relaxed_in": "r²SCAN", "starting_structure": "a calculated one from the Materials Project"}, "values": {"electron_mass_mₑ": 0.51, "electron_masses_by_direction_mₑ": {"at 18° from c": 0.44, "along b": 0.53, "at 18° from the normal to the bc plane": 0.57}, "electron_density_of_states_mass_mₑ": 0.5, "effective_density_of_conduction_states_at_300_K_per_cm3": 8.9e+18, "conduction_bottom_at": "Γ", "distance_to_the_next_conduction_band_eV": 2.17, "hole_mass_mₑ": 2.5, "hole_masses_by_direction_mₑ": {"along b": 1.3, "at 10° from [10−1]": 3.1, "at 12° from [101]": 9.5}, "hole_density_of_states_mass_mₑ": 3.6, "effective_density_of_valence_states_at_300_K_per_cm3": 1.7e+20, "valence_top_at": "Γ", "distance_to_the_next_valence_band_eV": 0.3}, "ground_state": {"method": "r²SCAN", "program": "dft", "energy_above_hull_meV_per_atom": 63, "magnetic_order": "none"}, "notes_on_the_results": {"notes": ["The remaining notes are on the crystal's structure and ground state.", "The crystal lies 63 meV per atom above another structure of this formula, a measured one (COD 8103663) in space group P2_1/c too but with its atoms arranged differently."]}, "run_times": {"this_property": ["r²SCAN single point with band energies, 5 runs (20 atoms, 48 k-points): from 7 s (bands at 90 k-points) to 13 s (bands at 320 k-points) on 16 vCPUs (AMD EPYC), summing to 53 s.", "BoltzTraP2, band interpolation and Boltzmann transport (20 atoms, 4 bands, 606 irreducible k-points): 8 s on 4 vCPUs (AMD EPYC).", "Together these used 15 vCPU-minutes."]}}